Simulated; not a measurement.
{"formula": "Pb7SnTe8", "space_group": "Fm-3m", "property": "shifts of the vibrations at Γ with pressure", "method": {"name": "harmonic modes at Γ, from force constants by displacements in r²SCAN+rVV10, in cells with 2% less and more volume, with the shape and atoms relaxed", "program": "The DFT code, with our own scripts for the modes and their slopes", "known_error": "In our tests on 14 insulators without moments, half of 62 measured slopes, all under 10 cm⁻¹ per GPa, were met within 0.4, and nine in ten within 1.1."}, "notes": ["A Grüneisen parameter is −d ln ν/d ln V, and a slope is that times the frequency over the bulk modulus, both at zero pressure and 0 K.", "Under 50 cm⁻¹ neither a Grüneisen parameter nor a slope counts as a value, since a small error in the forces can change them much.", "In our tests, two codes' Grüneisen parameters differed by up to 0.15 for lines above 170 cm⁻¹, and mostly by up to 0.4 for those from 90 to 150, and none under 90 was compared. For a line near 90 cm⁻¹ that pressure softens fast, they were −5.9 and −4.4.", "Polar modes are taken at their transverse frequencies.", "The vibrations are calculated without spin–orbit coupling, which can shift them with such heavy atoms.", "The remaining notes are on the crystal's structure and ground state.", "Without spin–orbit coupling, the gap in r²SCAN+rVV10 of a compound of Pb, Bi or Po can be far wider than the real one, as it is in PbTe and Bi₂Te₃.", "With spin–orbit coupling a gap in r²SCAN+rVV10 is usually too narrow, so it needn't be nearer the real one than the gap without."], "caution": "Some of these results are doubtful; see the notes after them.", "values": {"highest_mode_slope_cm-1_per_GPa": 3.4, "highest_mode_gruneisen_parameter": 1.4, "least_gruneisen_parameter_of_modes_from_50_cm-1": 1.2, "modes": [{"frequency_cm-1": 17, "symmetry": "T1u", "allowed_in": "infrared", "gruneisen_parameter": null, "slope_cm-1_per_GPa": null, "kinetic_energy_and_motion": "Pb 44%, Te 29%, Sn 27%"}, {"frequency_cm-1": 25, "symmetry": "T2u", "allowed_in": "neither Raman nor infrared", "gruneisen_parameter": null, "slope_cm-1_per_GPa": null, "kinetic_energy_and_motion": "Pb 86%"}, {"frequency_cm-1": 29, "symmetry": "T1u", "allowed_in": "infrared", "gruneisen_parameter": null, "slope_cm-1_per_GPa": null, "kinetic_energy_and_motion": "Pb 64%, Te 36%"}, {"frequency_cm-1": 36, "symmetry": "T1u", "allowed_in": "infrared", "gruneisen_parameter": null, "slope_cm-1_per_GPa": null, "kinetic_energy_and_motion": "Pb 79%, Te 16%"}, {"frequency_cm-1": 56, "symmetry": "T2u", "allowed_in": "neither Raman nor infrared", "gruneisen_parameter": 2.5, "slope_cm-1_per_GPa": 3.1, "kinetic_energy_and_motion": "Pb 100%"}, {"frequency_cm-1": 56, "symmetry": "Eu", "allowed_in": "neither Raman nor infrared", "gruneisen_parameter": 2.4, "slope_cm-1_per_GPa": 3.0, "kinetic_energy_and_motion": "Pb 100%"}, {"frequency_cm-1": 58, "symmetry": "T1u", "allowed_in": "infrared", "gruneisen_parameter": 3.5, "slope_cm-1_per_GPa": 4.5, "kinetic_energy_and_motion": "Pb 58%, Sn 30%"}, {"frequency_cm-1": 63, "symmetry": "T1u", "allowed_in": "infrared", "gruneisen_parameter": 4.5, "slope_cm-1_per_GPa": 6.2, "kinetic_energy_and_motion": "Te 78%, Pb 19%"}, {"frequency_cm-1": 71, "symmetry": "T2u", "allowed_in": "neither Raman nor infrared", "gruneisen_parameter": 4.5, "slope_cm-1_per_GPa": 7.2, "kinetic_energy_and_motion": "Te 86%"}, {"frequency_cm-1": 79, "symmetry": "T1u", "allowed_in": "infrared", "gruneisen_parameter": 3.8, "slope_cm-1_per_GPa": 6.6, "kinetic_energy_and_motion": "Te 90%"}, {"frequency_cm-1": 93, "symmetry": "Eg", "allowed_in": "Raman", "gruneisen_parameter": 1.8, "slope_cm-1_per_GPa": 3.7, "kinetic_energy_and_motion": "Te 100%"}, {"frequency_cm-1": 93, "symmetry": "A2u", "allowed_in": "neither Raman nor infrared", "gruneisen_parameter": 1.2, "slope_cm-1_per_GPa": 2.6, "kinetic_energy_and_motion": "Pb 100%"}, {"frequency_cm-1": 99, "symmetry": "T1u", "allowed_in": "infrared", "gruneisen_parameter": 1.3, "slope_cm-1_per_GPa": 2.9, "kinetic_energy_and_motion": "Pb 69%, Sn 31%"}, {"frequency_cm-1": 100, "symmetry": "T2g", "allowed_in": "Raman", "gruneisen_parameter": 1.8, "slope_cm-1_per_GPa": 3.9, "kinetic_energy_and_motion": "Te 100%"}, {"frequency_cm-1": 100, "symmetry": "T1g", "allowed_in": "neither Raman nor infrared", "gruneisen_parameter": 1.8, "slope_cm-1_per_GPa": 3.9, "kinetic_energy_and_motion": "Te 100%"}, {"frequency_cm-1": 103, "symmetry": "A1g", "allowed_in": "Raman", "gruneisen_parameter": 1.4, "slope_cm-1_per_GPa": 3.1, "kinetic_energy_and_motion": "Te 100%"}, {"frequency_cm-1": 111, "symmetry": "T2g", "allowed_in": "Raman", "gruneisen_parameter": 1.4, "slope_cm-1_per_GPa": 3.4, "kinetic_energy_and_motion": "Te 100%"}], "bulk_modulus_GPa": 45}, "structure": {"cell": {"a": 12.943}, "sites": [["Pb", "4a", 0, 0, 0], ["Pb", "24d", 0, 0.25, 0.25], ["Sn", "4b", 0.5, 0.5, 0.5], ["Te", "8c", 0.25, 0.25, 0.25], ["Te", "24e", 0.2527, 0, 0]], "relaxed_in": "r²SCAN+rVV10", "starting_structure": "an ordered model of a disordered alloy, made by putting other elements into a structure from the Materials Project or the Crystallography Open Database and relaxing it with the learned potential PET-OMat"}, "ground_state": {"method": "r²SCAN+rVV10", "program": "dft", "energy_above_hull_meV_per_atom": 2, "magnetic_order": "none"}, "notes_on_the_results": {"notes": ["The line at 17 cm⁻¹ would turn imaginary within the range of volume, so its slope holds only close to the relaxed crystal.", "The lowest frequency is too near zero to tell whether the crystal would distort, since for such a vibration a real one under 20 cm⁻¹ can't be told from an imaginary one.", "A separate calculation of its harmonic spectrum, by frozen waves, found no imaginary mode at its own wavevectors."]}, "run_times": {"this_property": ["r²SCAN+rVV10 relaxation in a fixed cell, 3 runs (16 atoms, 4×4×4 k-mesh): from 6 s to 8 s (both of those: 2 steps) on 16 vCPUs (AMD EPYC), summing to 21 s.", "r²SCAN+rVV10 finite-difference Γ-point phonons with their ground state, 4 runs (16 atoms): from 88 s (4×4×4 k-mesh) to 6.3 min (7×7×7 k-mesh) on 16 vCPUs (AMD EPYC), summing to 20 min.", "Together these used 5.4 vCPU-hours."]}}